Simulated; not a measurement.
{"formula": "CdP2O6", "space_group": "P2_12_12_1", "property": "Bader charges", "method": {"name": "r²SCAN, with Bader's analysis of the density", "program": "our DFT code", "known_error": "In our tests on over 100 crystals, our DFT code's and VASP's mean charges of an element differed by 0.01 e in the median, and by about 0.3 e at most, in perchlorates, where our DFT code's match a calculation with all the electrons."}, "notes": ["Sites are numbered by element in the order of the structure's list, and are given only where an element's atoms differ by 0.05 e or more.", "A Bader charge is not an oxidation state: in a salt it's usually smaller, and in an alloy it also counts how the atoms share the space.", "Our own script averages the atoms' charges, and gives any maximum of the density on a bond between two like atoms of a non-metal or metalloid to those atoms.", "The remaining notes are on the crystal's structure and ground state.", "The gap in r²SCAN is typically 20 to 30% too narrow, by our tests."], "values": {"mean_charges_e": {"Cd": 1.48, "P": 3.89, "O": -1.54}, "charges_of_unlike_sites_e": {"O1": -1.61, "O2": -1.5, "O3": -1.62, "O4": -1.51, "O5": -1.51, "O6": -1.51}, "mean_basin_volumes_Å3": {"Cd": 15.3, "P": 2.9, "O": 16.0}}, "structure": {"cell": {"a": 7.387, "b": 7.466, "c": 8.51}, "sites": [["Cd", "4a", 0.0223, 0.1425, 0.2072], ["P", "4a", 0.1186, 0.5591, 0.6612], ["P", "4a", 0.1554, 0.163, 0.5955], ["O", "4a", 0.0062, 0.5586, 0.8209], ["O", "4a", 0.0409, 0.6849, 0.5436], ["O", "4a", 0.0817, 0.3627, 0.5991], ["O", "4a", 0.1637, 0.1015, 0.4309], ["O", "4a", 0.1736, 0.8533, 0.1892], ["O", "4a", 0.1856, 0.4209, 0.205]], "relaxed_in": "r²SCAN", "starting_structure": "a calculated one from the Materials Project"}, "ground_state": {"method": "r²SCAN", "program": "our DFT code", "energy_above_hull_meV_per_atom": 19, "magnetic_order": "none"}, "notes_on_the_results": {"notes": ["The remaining notes are on the crystal's structure and ground state.", "The crystal lies 19 meV per atom above another structure of this formula, one from the Materials Project in space group Pbca."]}, "run_times": {"this_property": ["Our DFT code, r²SCAN single point with Bader charges (36 atoms, 96 k-points): 22 s on 16 vCPUs (AMD EPYC)."]}}